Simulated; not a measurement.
{"formula": "Ni12ZnGa3", "space_group": "P4/mmm", "property": "magnetocrystalline anisotropy and orbital moments", "method": {"name": "r²SCAN with spin–orbit coupling, in the projected form, by second variation, summed by tetrahedra, without the spins' canting", "program": "dft", "known_error": "On 20 ferromagnetic metals in our tests, given their measured structures and orders, it had the measured easy direction for 16 and the anisotropy constant within a factor of two for 10, but another order can reverse its sign. r²SCAN has no unique form for spins that can tilt. On 60 random magnets with small cells, in the DFT code but with smearing, older PAW data and coarser k-meshes, the spin–orbit part in its multicollinear form, which we trust less, differed from the projected form's by a median of 21%, and had the other sign for 6."}, "notes": ["The anisotropy is for 0 K, and includes the dipolar energy. We haven't tested the orbital moments against measurements.", "An element's sites are numbered as they come in the structure.", "The remaining notes are on the crystal's structure and ground state.", "r²SCAN can give a metal moments that are too large, or that the real one lacks, and can choose the wrong order."], "caution": "Some of these results are doubtful; see the notes after them.", "values": {"anisotropy_constant_MJ_per_m3": -0.011, "anisotropy_energy_meV_per_magnetic_atom": -0.001, "easy_plane_at_right_angles_to": "c", "direction_is_clear_of_the_k_point_error": false, "spin_magnetisation_T": 0.29, "orbital_moments_μB": {"spins along c": {"Ni1": 0.035, "Ni2": 0.02, "Ni3": 0.022, "Ni4": 0.026, "Ni5": 0.023}, "spins along a": {"Ni1": 0.03, "Ni2": 0.024, "Ni3": 0.023, "Ni4": 0.027, "Ni5": 0.021}}}, "structure": {"cell": {"a": 3.54, "c": 14.132}, "sites": [["Ni", "1a", 0, 0, 0], ["Ni", "1b", 0, 0, 0.5], ["Ni", "2g", 0, 0, 0.2501], ["Ni", "4i", 0, 0.5, 0.1249], ["Ni", "4i", 0, 0.5, 0.3747], ["Zn", "1c", 0.5, 0.5, 0], ["Ga", "1d", 0.5, 0.5, 0.5], ["Ga", "2h", 0.5, 0.5, 0.2491]], "relaxed_in": "r²SCAN", "starting_structure": "a calculated one from the Alexandria database"}, "ground_state": {"method": "r²SCAN", "program": "dft", "energy_above_hull_meV_per_atom": 6, "magnetic_order": "ferromagnetic"}, "notes_on_the_results": {"notes": ["Spin–orbit coupling is added to the collinear state by second variation. In r²SCAN the spin moments within atomic spheres are Ni1 0.50, Ni2 0.39, Ni3 0.40, Ni4 0.45, Ni5 0.39 μB.", "The spins come out lying in the plane at right angles to c. Along c they cost 0.0010 meV per magnetic atom more, so K = −0.0106 MJ/m³, to within about 0.0180 from the k-points and how they are summed. K is too near its error, so which direction is easier isn't settled.", "In meV per magnetic atom, the energy along a less that along c is made of +0.0006 from spin–orbit coupling in second variation with smearing, −0.0015 from removing the smearing and +0.0000 from the dipolar fields between the atoms (without a sample's shape). Half the change in each element's spin–orbit energy is Ni +0.0005, Zn +0.0000, Ga +0.0000. That splits what two elements cause together equally between them, and would add up to the first part if second order were exact. The shares leave out what removing the smearing adds, so they are at best a rough guide to which element causes the anisotropy.", "Orbital moments are means over a site's atoms, projected on orthogonalised (Löwdin) atomic orbitals, in second variation, and positive where parallel to the atom's spin.", "The anisotropy field 2|K|/M would be 0.093 T, but no field, magnetic hardness or energy product is given as a value, since K's sign isn't settled.", "The dipolar part is summed over the spin density of the run without spin–orbit coupling. It leaves out each atom's field on itself, taking an atom to be all the points that lie nearest to it.", "In its projected form, r²SCAN sees the spin density only along the direction that is being tested, so a tilt of the spins away from that direction has no exchange field. Symmetry lets the spins cant when they lie along some of these directions. The projected form leaves out the energy of that canting, which can exceed the whole anisotropy, and reverse its sign.", "The finest k-mesh has 2,904 points. The directions' energies are summed on it by tetrahedra, which have no smearing but converge more slowly with the k-mesh. The density, the spin and orbital moments and the elements' shares have a Gaussian smearing of 0.1 eV. The PAW data and the cutoff, of 528 eV, are the defaults of the DFT code."]}, "run_times": {"this_property": ["r²SCAN single point (16 atoms, 363 k-points, spin-polarised): 26 s on 8 vCPUs (Intel Xeon).", "NumPy and SciPy, dipolar sum over the spin density: 5 s on 8 vCPUs (Intel Xeon).", "r²SCAN single point with force-theorem magnetic anisotropy, continued from the converged state (16 atoms, 363 k-points, 2,904-point k-mesh for the non-self-consistent bands, spin-polarised): 4.3 min on 8 vCPUs (Intel Xeon).", "Together these used 39 vCPU-minutes."]}}